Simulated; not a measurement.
{"formula": "WB", "space_group": "I4_1/amd", "property": "dilute substitutional solute", "of": {"solute": "Cu"}, "method": {"name": "r²SCAN supercell, relaxed in a fixed cell and corrected for its strain", "program": "dft", "known_error": "In pure non-magnetic metals, plain r²SCAN missed 22 measured heats of solution by 0.13 eV on average and up to 0.5, 32 changes of volume by 0.6 Å³ and up to 3.8, with transition metals' the worst, and 18 bindings with a vacancy by 0.07 eV and up to 0.2, and all three heats at saturation were 0.3 to 0.7 eV too high; no compound was checked."}, "notes": ["One atom of Cu took the place of one of W or B in a supercell of 72 atoms that repeats every 9.4 Å, and the atoms were relaxed in the fixed cell. Each of two unlike sites was calculated.", "No site between the atoms was calculated. Each relaxation kept its starting symmetry, so a lower form with less would have been missed. Zero-point motion and the entropy of vibrations are left out.", "The values leave out spin–orbit coupling."], "values": {"replaces": "W", "heat_of_solution_from_its_element_eV": 1.22, "chemical_potential_of_the_replaced_atom_for_that_heat_from_its_element_eV": -0.41, "heat_of_solution_at_saturation_eV": 1.22, "change_of_volume_Å3_per_solute_atom": -1.8}, "structure": {"origin_choice": 2, "cell": {"a": 3.129, "c": 16.891}, "sites": [["W", "8e", 0, 0.25, 0.0719], ["B", "8e", 0, 0.25, 0.2188]], "relaxed_in": "r²SCAN", "starting_structure": "a measured one from the Crystallography Open Database"}, "ground_state": {"method": "r²SCAN", "program": "dft", "energy_above_hull_meV_per_atom": 0, "magnetic_order": "none"}, "notes_on_the_results": {"notes": ["Its heat of solution on W is 1.22 eV, counted from fcc Cu (space group Fm-3m). That is for the growth of the host that favours the solute most, with a chemical potential, counted from the element at 0 K, of −0.41 eV for W, in equilibrium with solid WB₂ from our own calculations. It would be 1.43 eV on B, in the growth that favours each. So those differences aren't site preferences. In a growth in which the host is poorest in W, the Cu prefers the site of W to that of B by 0.59 eV. In a growth in which the host is poorest in B, the Cu prefers the site of B to that of W by 0.16 eV. None of the compounds of Cu that were calculated would form first in that growth, so the heat at saturation is the same. The higher that is, the less dissolves.", "Relaxing moves the nearest atoms: 7 B by 0.03 Å inwards on average. By the cell's stress and the host's bulk modulus, each atom of Cu would shrink the crystal by 1.8 Å³, or 17% of a mean atom's volume. The Cu has next to no moment."]}, "run_times": {"this_property": ["Choice of a supercell: 2 s on 16 vCPUs (Intel Xeon).", "r²SCAN single point, 7 runs: from 26 s (8 atoms, 1,800 k-points) to 2.5 min (72 atoms, 200 k-points) on 16 vCPUs (AMD EPYC), summing to 8.7 min.", "r²SCAN relaxation in a fixed cell, 4 runs (72 atoms, 3×3×3 k-mesh): from 43 s (4 steps) to 1.7 min (6 steps) on 16 vCPUs (AMD EPYC), summing to 4.2 min.", "Together these used 3.4 vCPU-hours.", "Its runs, timed or not, include those on the perfect crystal, but not any shared ones behind its elements' energies and its competing phases."]}}